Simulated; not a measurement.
{"material": "amorphous Si₀.₈Sr₀.₂O₁.₈ on GaN", "family": "amorphous insulators on GaN and silicon carbide", "design": {"channel": "GaN", "host": "Si", "guest": "Sr", "share": 0.2, "nitrogen": 0}, "what": "one periodic stack of amorphous Si₀.₈Sr₀.₂O₁.₈ and GaN(0001), with two interfaces", "formula": "Ga120Sr8H18N120O81Si32", "method": "Quenched from the melt with the learned potential PET-MAD, and partly relaxed in r²SCAN with the channel's inner planes held. The barriers use this stack's line-up, HSE06 edges for the channel, and dielectric-dependent PBE0 edges for the vibrating glass. The channel is two mirrored halves, whose backs are capped with hydrogen and face each other across a gap.", "check_against_measurements": {"summary": "Barriers for holes were compared with 18 photoemission values from three groups, mostly of simple oxides on GaN. A change of insulator within one group's values was 0.63 eV off, against 1.03 eV for predicting no change, but among the metal oxides alone it was hardly better than predicting no change. Barriers for electrons failed the same check (1.6 eV off, no better than no change), and oxynitrides, the interface's own dipole and the other properties are unchecked.", "properties": {"barrier for holes": {"bar": "missed, with an error in a change of 0.63 eV, where 0.5 was allowed and predicting no change gives 1.03", "least_change_taken_as_resolved": "0.65 eV"}}, "failed": {"barrier for electrons": "an error in a change of 1.63 eV, against a bar of 0.50 and 1.60 for predicting no change"}}, "known_limit": "Against 12 measured cases on GaN and SiC, ten of this method's conduction edges were within about 0.8 eV, as often high as low. MgO's was about 3 eV too low, and that of an oxide of Al and Ti 1.5 eV too high. So a change in the barrier for electrons between insulators was no better than predicting none.", "caveats": ["By our own rule, a cell is partly crystallised if its cations' strongest Bragg peak is over half a perfect crystal's. Glassy ones have 0.15 to 0.4 of it, and some lie between.", "The hybrid's gaps of these glasses can miss those of real films by about 2 eV either way. Silica's is 9.9 eV against a measured 8.9 (Afanas'ev and Stesmans, 2000), and MgO's barriers on GaN are 2.3 eV for holes and 0.1 for electrons, against a measured 1.2 and 2.8 (Supardan and colleagues, 2019)."], "against_photoemission": "This very pair wasn't compared. In the check's SiO₂ on GaN, the barrier for holes is within 0.1 eV of the median of 2 series of measurements (whose values span 1.2 eV). This design may miss by another amount.", "quench_ps": 13.8, "partly_crystallised": false, "strongest_bragg_peak_of_the_cations": 0.201, "barriers_ev": {"electrons": 2.684, "holes": 2.356}, "r2scan_gap_at_one_k_point_ev": 2.2, "largest_force_left_ev_angstrom": 0.105, "structure_from_learned_potential": {"lattice_angstrom": [[9.567, 5.524, 0.0], [-9.567, 5.524, 0.0], [0.0, 0.0, 46.984]], "sites_fractional": [["Ga", 0.0019, 0.5045, 0.5961], ["Ga", 0.1673, 0.847, 0.5987], ["Ga", 0.9907, 0.9956, 0.595], ["Ga", 0.1671, 0.3306, 0.5919], ["Ga", 0.3333, 0.672, 0.5992], ["Ga", 0.3214, 0.1698, 0.5999], ["Ga", 0.5003, 0.5036, 0.5987], ["Ga", 0.6621, 0.8354, 0.5952], ["Ga", 0.494, 0.0045, 0.5989], ["Ga", 0.6706, 0.3344, 0.5986], ["Ga", 0.8246, 0.6617, 0.5996], ["Ga", 0.8294, 0.1649, 0.5921], ["N", 0.1679, 0.6758, 0.5853], ["N", 0.3323, 0.0099, 0.5833], ["N", 0.1586, 0.1614, 0.5816], ["N", 0.3317, 0.5024, 0.5846], ["N", 0.4944, 0.8376, 0.5837], ["N", 0.4989, 0.3332, 0.5864], ["N", 0.6644, 0.6688, 0.5832], ["N", 0.8282, 0.9992, 0.5808], ["N", 0.6617, 0.1658, 0.5832], ["N", 0.8328, 0.5012, 0.5835], ["N", 0.9928, 0.8281, 0.5848], ["N", 0.0015, 0.3347, 0.582], ["Ga", 0.1677, 0.669, 0.5429], ["Ga", 0.3335, 0.0016, 0.5424], ["Ga", 0.1664, 0.1649, 0.5407], ["Ga", 0.335, 0.5022, 0.542], ["Ga", 0.4991, 0.8346, 0.5423], ["Ga", 0.4998, 0.3327, 0.5435], ["Ga", 0.6672, 0.667, 0.5421], ["Ga", 0.8327, 0.9992, 0.5404], ["Ga", 0.6641, 0.1661, 0.5418], ["Ga", 0.8326, 0.5004, 0.5423], ["Ga", 0.9988, 0.8312, 0.5427], ["Ga", 0.0001, 0.334, 0.5406], ["N", 0.0, 0.5, 0.5283], ["N", 0.1667, 0.8333, 0.5283], ["N", 0.0, 0.0, 0.5283], ["N", 0.1667, 0.3333, 0.5283], ["N", 0.3333, 0.6667, 0.5283], ["N", 0.3333, 0.1667, 0.5283], ["N", 0.5, 0.5, 0.5283], ["N", 0.6667, 0.8333, 0.5283], ["N", 0.5, 0.0, 0.5283], ["N", 0.6667, 0.3333, 0.5283], ["N", 0.8333, 0.6667, 0.5283], ["N", 0.8333, 0.1667, 0.5283], ["Ga", 0.0, 0.5, 0.4866], ["Ga", 0.1667, 0.8333, 0.4866], ["Ga", 0.0, 0.0, 0.4866], ["Ga", 0.1667, 0.3333, 0.4866], ["Ga", 0.3333, 0.6667, 0.4866], ["Ga", 0.3333, 0.1667, 0.4866], ["Ga", 0.5, 0.5, 0.4866], ["Ga", 0.6667, 0.8333, 0.4866], ["Ga", 0.5, 0.0, 0.4866], ["Ga", 0.6667, 0.3333, 0.4866], ["Ga", 0.8333, 0.6667, 0.4866], ["Ga", 0.8333, 0.1667, 0.4866], ["N", 0.1667, 0.6667, 0.473], ["N", 0.3333, 1.0, 0.473], ["N", 0.1667, 0.1667, 0.473], ["N", 0.3333, 0.5, 0.473], ["N", 0.5, 0.8333, 0.473], ["N", 0.5, 0.3333, 0.473], ["N", 0.6667, 0.6667, 0.473], ["N", 0.8333, 1.0, 0.473], ["N", 0.6667, 0.1667, 0.473], ["N", 0.8333, 0.5, 0.473], ["N", 0.0, 0.8333, 0.473], ["N", 1.0, 0.3333, 0.473], ["Ga", 0.1667, 0.6667, 0.4313], ["Ga", 0.3333, 1.0, 0.4313], ["Ga", 0.1667, 0.1667, 0.4313], ["Ga", 0.3333, 0.5, 0.4313], ["Ga", 0.5, 0.8333, 0.4313], ["Ga", 0.5, 0.3333, 0.4313], ["Ga", 0.6667, 0.6667, 0.4313], ["Ga", 0.8333, 1.0, 0.4313], ["Ga", 0.6667, 0.1667, 0.4313], ["Ga", 0.8333, 0.5, 0.4313], ["Ga", 0.0, 0.8333, 0.4313], ["Ga", 1.0, 0.3333, 0.4313], ["N", 0.0, 0.5, 0.4177], ["N", 0.1667, 0.8333, 0.4177], ["N", 0.0, 0.0, 0.4177], ["N", 0.1667, 0.3333, 0.4177], ["N", 0.3333, 0.6667, 0.4177], ["N", 0.3333, 0.1667, 0.4177], ["N", 0.5, 0.5, 0.4177], ["N", 0.6667, 0.8333, 0.4177], ["N", 0.5, 0.0, 0.4177], ["N", 0.6667, 0.3333, 0.4177], ["N", 0.8333, 0.6667, 0.4177], ["N", 0.8333, 0.1667, 0.4177], ["Ga", 0.0, 0.5, 0.3761], ["Ga", 0.1667, 0.8333, 0.3761], ["Ga", 0.0, 0.0, 0.3761], ["Ga", 0.1667, 0.3333, 0.3761], ["Ga", 0.3333, 0.6667, 0.3761], ["Ga", 0.3333, 0.1667, 0.3761], ["Ga", 0.5, 0.5, 0.3761], ["Ga", 0.6667, 0.8333, 0.3761], ["Ga", 0.5, 0.0, 0.3761], ["Ga", 0.6667, 0.3333, 0.3761], ["Ga", 0.8333, 0.6667, 0.3761], ["Ga", 0.8333, 0.1667, 0.3761], ["N", 0.1667, 0.6667, 0.3624], ["N", 0.3333, 1.0, 0.3624], ["N", 0.1667, 0.1667, 0.3624], ["N", 0.3333, 0.5, 0.3624], ["N", 0.5, 0.8333, 0.3624], ["N", 0.5, 0.3333, 0.3624], ["N", 0.6667, 0.6667, 0.3624], ["N", 0.8333, 1.0, 0.3624], ["N", 0.6667, 0.1667, 0.3624], ["N", 0.8333, 0.5, 0.3624], ["N", 0.0, 0.8333, 0.3624], ["N", 1.0, 0.3333, 0.3624], ["H", 0.3333, 1.0, 0.3407], ["H", 0.1667, 0.1667, 0.3407], ["H", 0.3333, 0.5, 0.3407], ["H", 0.5, 0.8333, 0.3407], ["H", 0.6667, 0.6667, 0.3407], ["H", 0.6667, 0.1667, 0.3407], ["H", 0.8333, 0.5, 0.3407], ["H", 0.0, 0.8333, 0.3407], ["H", 1.0, 0.3333, 0.3407], ["Ga", 0.0048, 0.5012, 0.0045], ["Ga", 0.1724, 0.8344, 0.9984], ["Ga", 0.0031, 0.0004, 0.9984], ["Ga", 0.1709, 0.3359, 0.0011], ["Ga", 0.3358, 0.6689, 0.999], ["Ga", 0.3399, 0.1695, 0.9993], ["Ga", 0.5016, 0.5019, 0.0009], ["Ga", 0.67, 0.8356, 0.9982], ["Ga", 0.5021, 0.0006, 0.9987], ["Ga", 0.6699, 0.339, 0.0015], ["Ga", 0.8365, 0.669, 0.0017], ["Ga", 0.8412, 0.1718, 0.9992], ["N", 0.172, 0.6698, 0.0145], ["N", 0.3372, 0.0025, 0.0132], ["N", 0.1698, 0.1665, 0.0122], ["N", 0.3364, 0.504, 0.0137], ["N", 0.505, 0.835, 0.013], ["N", 0.502, 0.3362, 0.0152], ["N", 0.6681, 0.6691, 0.0136], ["N", 0.8362, 0.0026, 0.0127], ["N", 0.6706, 0.169, 0.0119], ["N", 0.8368, 0.5035, 0.0149], ["N", 0.0069, 0.8359, 0.0134], ["N", 0.0033, 0.3319, 0.0158], ["Ga", 0.1686, 0.6684, 0.0555], ["Ga", 0.3339, 0.0003, 0.0546], ["Ga", 0.167, 0.1661, 0.0545], ["Ga", 0.3338, 0.5011, 0.0551], ["Ga", 0.501, 0.8335, 0.0545], ["Ga", 0.4997, 0.3335, 0.0557], ["Ga", 0.6664, 0.6673, 0.0551], ["Ga", 0.8337, 0.0002, 0.0544], ["Ga", 0.6671, 0.1664, 0.0545], ["Ga", 0.8333, 0.5005, 0.056], ["Ga", 0.002, 0.8343, 0.0548], ["Ga", 0.0, 0.3321, 0.0562], ["N", 0.0, 0.5, 0.0689], ["N", 0.1667, 0.8333, 0.0689], ["N", 0.0, 0.0, 0.0689], ["N", 0.1667, 0.3333, 0.0689], ["N", 0.3333, 0.6667, 0.0689], ["N", 0.3333, 0.1667, 0.0689], ["N", 0.5, 0.5, 0.0689], ["N", 0.6667, 0.8333, 0.0689], ["N", 0.5, 0.0, 0.0689], ["N", 0.6667, 0.3333, 0.0689], ["N", 0.8333, 0.6667, 0.0689], ["N", 0.8333, 0.1667, 0.0689], ["Ga", 0.0, 0.5, 0.1106], ["Ga", 0.1667, 0.8333, 0.1106], ["Ga", 0.0, 0.0, 0.1106], ["Ga", 0.1667, 0.3333, 0.1106], ["Ga", 0.3333, 0.6667, 0.1106], ["Ga", 0.3333, 0.1667, 0.1106], ["Ga", 0.5, 0.5, 0.1106], ["Ga", 0.6667, 0.8333, 0.1106], ["Ga", 0.5, 0.0, 0.1106], ["Ga", 0.6667, 0.3333, 0.1106], ["Ga", 0.8333, 0.6667, 0.1106], ["Ga", 0.8333, 0.1667, 0.1106], ["N", 0.1667, 0.6667, 0.1242], ["N", 0.3333, 1.0, 0.1242], ["N", 0.1667, 0.1667, 0.1242], ["N", 0.3333, 0.5, 0.1242], ["N", 0.5, 0.8333, 0.1242], ["N", 0.5, 0.3333, 0.1242], ["N", 0.6667, 0.6667, 0.1242], ["N", 0.8333, 1.0, 0.1242], ["N", 0.6667, 0.1667, 0.1242], ["N", 0.8333, 0.5, 0.1242], ["N", 0.0, 0.8333, 0.1242], ["N", 1.0, 0.3333, 0.1242], ["Ga", 0.1667, 0.6667, 0.1658], ["Ga", 0.3333, 1.0, 0.1658], ["Ga", 0.1667, 0.1667, 0.1658], ["Ga", 0.3333, 0.5, 0.1658], ["Ga", 0.5, 0.8333, 0.1658], ["Ga", 0.5, 0.3333, 0.1658], ["Ga", 0.6667, 0.6667, 0.1658], ["Ga", 0.8333, 1.0, 0.1658], ["Ga", 0.6667, 0.1667, 0.1658], ["Ga", 0.8333, 0.5, 0.1658], ["Ga", 0.0, 0.8333, 0.1658], ["Ga", 1.0, 0.3333, 0.1658], ["N", 0.0, 0.5, 0.1795], ["N", 0.1667, 0.8333, 0.1795], ["N", 0.0, 0.0, 0.1795], ["N", 0.1667, 0.3333, 0.1795], ["N", 0.3333, 0.6667, 0.1795], ["N", 0.3333, 0.1667, 0.1795], ["N", 0.5, 0.5, 0.1795], ["N", 0.6667, 0.8333, 0.1795], ["N", 0.5, 0.0, 0.1795], ["N", 0.6667, 0.3333, 0.1795], ["N", 0.8333, 0.6667, 0.1795], ["N", 0.8333, 0.1667, 0.1795], ["Ga", 0.0, 0.5, 0.2211], ["Ga", 0.1667, 0.8333, 0.2211], ["Ga", 0.0, 0.0, 0.2211], ["Ga", 0.1667, 0.3333, 0.2211], ["Ga", 0.3333, 0.6667, 0.2211], ["Ga", 0.3333, 0.1667, 0.2211], ["Ga", 0.5, 0.5, 0.2211], ["Ga", 0.6667, 0.8333, 0.2211], ["Ga", 0.5, 0.0, 0.2211], ["Ga", 0.6667, 0.3333, 0.2211], ["Ga", 0.8333, 0.6667, 0.2211], ["Ga", 0.8333, 0.1667, 0.2211], ["N", 0.1667, 0.6667, 0.2347], ["N", 0.3333, 1.0, 0.2347], ["N", 0.1667, 0.1667, 0.2347], ["N", 0.3333, 0.5, 0.2347], ["N", 0.5, 0.8333, 0.2347], ["N", 0.5, 0.3333, 0.2347], ["N", 0.6667, 0.6667, 0.2347], ["N", 0.8333, 1.0, 0.2347], ["N", 0.6667, 0.1667, 0.2347], ["N", 0.8333, 0.5, 0.2347], ["N", 0.0, 0.8333, 0.2347], ["N", 1.0, 0.3333, 0.2347], ["H", 0.3333, 1.0, 0.2564], ["H", 0.1667, 0.1667, 0.2564], ["H", 0.3333, 0.5, 0.2564], ["H", 0.5, 0.8333, 0.2564], ["H", 0.6667, 0.6667, 0.2564], ["H", 0.6667, 0.1667, 0.2564], ["H", 0.8333, 0.5, 0.2564], ["H", 0.0, 0.8333, 0.2564], ["H", 1.0, 0.3333, 0.2564], ["O", 0.4329, 0.271, 0.8189], ["O", 0.8335, 0.7936, 0.9148], ["O", 0.3009, 0.6299, 0.6937], ["Si", 0.3274, 0.9547, 0.7555], ["Si", 0.8041, 0.5775, 0.8545], ["Si", 0.1669, 0.1276, 0.8786], ["O", 0.6583, 0.5241, 0.7362], ["O", 0.5327, 0.7072, 0.829], ["Si", 0.5266, 0.4466, 0.7148], ["O", 0.7853, 0.6181, 0.6377], ["O", 0.1969, 0.8242, 0.8216], ["O", 0.4708, 0.0823, 0.8264], ["Si", 0.6695, 0.8586, 0.6658], ["Si", 0.374, 0.3808, 0.8062], ["O", 0.0725, 0.9726, 0.8932], ["O", 0.491, 0.0011, 0.7516], ["O", 0.7188, 0.3245, 0.6362], ["Si", 0.2846, 0.4817, 0.7045], ["O", 0.6831, 0.6035, 0.8423], ["O", 0.5287, 0.3684, 0.9166], ["O", 0.5521, 0.2559, 0.8686], ["O", 0.0653, 0.1319, 0.8531], ["O", 0.9069, 0.6485, 0.7107], ["O", 0.4276, 0.5126, 0.721], ["Si", 0.9647, 0.4827, 0.8196], ["O", 0.9977, 0.1911, 0.7722], ["O", 0.9959, 0.4748, 0.9662], ["Si", 0.2071, 0.2475, 0.6628], ["Si", 0.891, 0.0534, 0.8539], ["Si", 0.8782, 0.173, 0.7959], ["O", 0.5177, 0.5374, 0.6364], ["O", 0.1957, 0.9356, 0.6341], ["O", 0.2609, 0.9795, 0.7273], ["Sr", 0.8769, 0.5297, 0.9327], ["O", 0.1581, 0.3561, 0.9625], ["O", 0.8769, 0.2029, 0.9595], ["Si", 0.5107, 0.3487, 0.9514], ["Si", 0.4625, 0.1594, 0.7975], ["Si", 0.1992, 0.7214, 0.7991], ["O", 0.2303, 0.2695, 0.8952], ["O", 0.6618, 0.3783, 0.9635], ["O", 0.7096, 0.275, 0.9137], ["Si", 0.642, 0.1425, 0.7577], ["Sr", 0.3315, 0.5048, 0.9246], ["Si", 0.866, 0.338, 0.6471], ["O", 0.3142, 0.4425, 0.8298], ["O", 0.4678, 0.0252, 0.6375], ["O", 0.7587, 0.776, 0.7975], ["O", 0.8454, 0.1284, 0.8766], ["O", 0.2426, 0.7922, 0.7658], ["O", 0.8562, 0.0641, 0.8207], ["O", 0.9611, 0.003, 0.6327], ["O", 0.2729, 0.2431, 0.6324], ["Sr", 0.9348, 0.2023, 0.7158], ["Sr", 0.6936, 0.0574, 0.9226], ["O", 0.7026, 0.8371, 0.9586], ["O", 0.051, 0.5767, 0.7921], ["Si", 0.8404, 0.8268, 0.9495], ["O", 0.3553, 0.8365, 0.9131], ["O", 0.0018, 0.4677, 0.6338], ["O", 0.3207, 0.6169, 0.8674], ["O", 0.2951, 0.401, 0.6765], ["Sr", 0.6156, 0.2368, 0.6858], ["Sr", 0.0817, 0.3591, 0.8717], ["O", 0.4838, 0.476, 0.9613], ["Si", 0.9113, 0.0931, 0.6498], ["Sr", 0.0974, 0.6251, 0.7219], ["Si", 0.2794, 0.1247, 0.7114], ["Si", 0.6505, 0.586, 0.6568], ["O", 0.2801, 0.0942, 0.862], ["O", 0.25, 0.2652, 0.7871], ["O", 0.3458, 0.6898, 0.9596], ["O", 0.8993, 0.6883, 0.767], ["O", 0.7524, 0.4888, 0.8839], ["O", 0.5215, 0.5122, 0.7955], ["Si", 0.3652, 0.6139, 0.8355], ["Sr", 0.2112, 0.7697, 0.8699], ["O", 0.144, 0.4185, 0.7223], ["O", 0.8378, 0.6879, 0.9625], ["O", 0.5992, 0.2382, 0.7786], ["O", 0.0211, 0.9753, 0.7801], ["O", 0.2056, 0.8269, 0.9603], ["Si", 0.9182, 0.8465, 0.8852], ["O", 0.3256, 0.0621, 0.7795], ["O", 0.5979, 0.4646, 0.6826], ["O", 0.3496, 0.6825, 0.6375], ["O", 0.6739, 0.881, 0.6323], ["O", 0.9787, 0.9666, 0.9598], ["O", 0.9348, 0.7227, 0.8688], ["O", 0.4911, 0.9698, 0.9598], ["O", 0.7345, 0.1017, 0.778], ["Si", 0.0174, 0.3531, 0.9508], ["O", 0.8373, 0.8915, 0.8627], ["O", 0.8638, 0.3175, 0.6802], ["O", 0.6817, 0.7252, 0.6752], ["O", 0.808, 0.008, 0.6767], ["O", 0.0505, 0.2306, 0.6613], ["Si", 0.1162, 0.1403, 0.7692], ["O", 0.3826, 0.2002, 0.9612], ["Si", 0.6299, 0.6536, 0.815], ["Si", 0.8807, 0.8247, 0.7732], ["Si", 0.4286, 0.1698, 0.848], ["O", 0.5301, 0.85, 0.6786], ["O", 0.173, 0.1464, 0.7377], ["Si", 0.8177, 0.6615, 0.735], ["O", 0.0462, 0.4059, 0.9185], ["O", 0.8145, 0.8126, 0.7409], ["O", 0.7224, 0.2149, 0.7297], ["O", 0.0531, 0.5286, 0.8481], ["O", 0.8306, 0.5022, 0.8277], ["O", 0.1759, 0.1323, 0.6871], ["O", 0.3037, 0.6636, 0.8092], ["Si", 0.6318, 0.3374, 0.8969], ["Si", 0.3458, 0.8327, 0.9469], ["O", 0.3637, 0.089, 0.6808], ["Si", 0.3687, 0.7455, 0.6686], ["Si", 0.323, 0.9719, 0.656], ["O", 0.2819, 0.8267, 0.6732], ["O", 0.9131, 0.3205, 0.8101], ["O", 0.4336, 0.2737, 0.7185], ["O", 0.8446, 0.1797, 0.6325]]}, "structure_after_r2scan": {"lattice_angstrom": [[9.567, 5.524, 0.0], [-9.567, 5.524, 0.0], [0.0, 0.0, 46.984]], "sites_fractional": [["Ga", 0.0016, 0.5033, 0.5964], ["Ga", 0.1659, 0.8417, 0.5988], ["Ga", 0.9927, 0.9949, 0.5948], ["Ga", 0.1645, 0.3322, 0.5906], ["Ga", 0.3347, 0.6704, 0.5988], ["Ga", 0.3251, 0.1706, 0.5997], ["Ga", 0.5013, 0.5024, 0.599], ["Ga", 0.6634, 0.8345, 0.5952], ["Ga", 0.4923, 0.0012, 0.5992], ["Ga", 0.6715, 0.3331, 0.5987], ["Ga", 0.8246, 0.66, 0.5999], ["Ga", 0.8288, 0.1627, 0.5925], ["N", 0.1684, 0.6727, 0.5851], ["N", 0.3307, 0.0078, 0.5838], ["N", 0.1609, 0.1637, 0.5821], ["N", 0.3328, 0.5012, 0.5844], ["N", 0.4956, 0.8368, 0.5837], ["N", 0.5009, 0.3332, 0.5861], ["N", 0.6649, 0.6677, 0.5834], ["N", 0.8296, 0.9988, 0.5809], ["N", 0.6609, 0.1631, 0.5835], ["N", 0.8332, 0.5002, 0.5836], ["N", 0.9931, 0.8266, 0.5846], ["N", 0.9984, 0.3335, 0.5818], ["Ga", 0.1676, 0.6685, 0.5428], ["Ga", 0.3333, 0.0014, 0.5426], ["Ga", 0.1667, 0.1649, 0.5409], ["Ga", 0.3356, 0.5024, 0.5419], ["Ga", 0.4994, 0.8347, 0.5423], ["Ga", 0.5002, 0.3329, 0.5434], ["Ga", 0.6674, 0.6669, 0.5423], ["Ga", 0.8327, 0.9993, 0.5405], ["Ga", 0.664, 0.1658, 0.542], ["Ga", 0.8327, 0.5004, 0.5424], ["Ga", 0.9986, 0.8307, 0.5427], ["Ga", 0.9992, 0.3339, 0.5405], ["N", 0.0, 0.5, 0.5283], ["N", 0.1667, 0.8333, 0.5283], ["N", 0.0, 0.0, 0.5283], ["N", 0.1667, 0.3333, 0.5283], ["N", 0.3333, 0.6667, 0.5283], ["N", 0.3333, 0.1667, 0.5283], ["N", 0.5, 0.5, 0.5283], ["N", 0.6667, 0.8333, 0.5283], ["N", 0.5, 0.0, 0.5283], ["N", 0.6667, 0.3333, 0.5283], ["N", 0.8333, 0.6667, 0.5283], ["N", 0.8333, 0.1667, 0.5283], ["Ga", 0.0, 0.5, 0.4866], ["Ga", 0.1667, 0.8333, 0.4866], ["Ga", 0.0, 0.0, 0.4866], ["Ga", 0.1667, 0.3333, 0.4866], ["Ga", 0.3333, 0.6667, 0.4866], ["Ga", 0.3333, 0.1667, 0.4866], ["Ga", 0.5, 0.5, 0.4866], ["Ga", 0.6667, 0.8333, 0.4866], ["Ga", 0.5, 0.0, 0.4866], ["Ga", 0.6667, 0.3333, 0.4866], ["Ga", 0.8333, 0.6667, 0.4866], ["Ga", 0.8333, 0.1667, 0.4866], ["N", 0.1667, 0.6667, 0.473], ["N", 0.3333, 1.0, 0.473], ["N", 0.1667, 0.1667, 0.473], ["N", 0.3333, 0.5, 0.473], ["N", 0.5, 0.8333, 0.473], ["N", 0.5, 0.3333, 0.473], ["N", 0.6667, 0.6667, 0.473], ["N", 0.8333, 1.0, 0.473], ["N", 0.6667, 0.1667, 0.473], ["N", 0.8333, 0.5, 0.473], ["N", 0.0, 0.8333, 0.473], ["N", 1.0, 0.3333, 0.473], ["Ga", 0.1667, 0.6667, 0.4313], ["Ga", 0.3333, 1.0, 0.4313], ["Ga", 0.1667, 0.1667, 0.4313], ["Ga", 0.3333, 0.5, 0.4313], ["Ga", 0.5, 0.8333, 0.4313], ["Ga", 0.5, 0.3333, 0.4313], ["Ga", 0.6667, 0.6667, 0.4313], ["Ga", 0.8333, 1.0, 0.4313], ["Ga", 0.6667, 0.1667, 0.4313], ["Ga", 0.8333, 0.5, 0.4313], ["Ga", 0.0, 0.8333, 0.4313], ["Ga", 1.0, 0.3333, 0.4313], ["N", 0.0, 0.5, 0.4177], ["N", 0.1667, 0.8333, 0.4177], ["N", 0.0, 0.0, 0.4177], ["N", 0.1667, 0.3333, 0.4177], ["N", 0.3333, 0.6667, 0.4177], ["N", 0.3333, 0.1667, 0.4177], ["N", 0.5, 0.5, 0.4177], ["N", 0.6667, 0.8333, 0.4177], ["N", 0.5, 0.0, 0.4177], ["N", 0.6667, 0.3333, 0.4177], ["N", 0.8333, 0.6667, 0.4177], ["N", 0.8333, 0.1667, 0.4177], ["Ga", 0.0, 0.5, 0.3761], ["Ga", 0.1667, 0.8333, 0.3761], ["Ga", 0.0, 0.0, 0.3761], ["Ga", 0.1667, 0.3333, 0.3761], ["Ga", 0.3333, 0.6667, 0.3761], ["Ga", 0.3333, 0.1667, 0.3761], ["Ga", 0.5, 0.5, 0.3761], ["Ga", 0.6667, 0.8333, 0.3761], ["Ga", 0.5, 0.0, 0.3761], ["Ga", 0.6667, 0.3333, 0.3761], ["Ga", 0.8333, 0.6667, 0.3761], ["Ga", 0.8333, 0.1667, 0.3761], ["N", 0.1667, 0.6667, 0.3624], ["N", 0.3333, 1.0, 0.3624], ["N", 0.1667, 0.1667, 0.3624], ["N", 0.3333, 0.5, 0.3624], ["N", 0.5, 0.8333, 0.3624], ["N", 0.5, 0.3333, 0.3624], ["N", 0.6667, 0.6667, 0.3624], ["N", 0.8333, 1.0, 0.3624], ["N", 0.6667, 0.1667, 0.3624], ["N", 0.8333, 0.5, 0.3624], ["N", 0.0, 0.8333, 0.3624], ["N", 1.0, 0.3333, 0.3624], ["H", 0.3333, 1.0, 0.3407], ["H", 0.1667, 0.1667, 0.3407], ["H", 0.3333, 0.5, 0.3407], ["H", 0.5, 0.8333, 0.3407], ["H", 0.6667, 0.6667, 0.3407], ["H", 0.6667, 0.1667, 0.3407], ["H", 0.8333, 0.5, 0.3407], ["H", 0.0, 0.8333, 0.3407], ["H", 1.0, 0.3333, 0.3407], ["Ga", 0.0036, 0.4983, 0.0039], ["Ga", 0.1713, 0.8312, 0.9986], ["Ga", 0.0013, 0.9964, 0.9979], ["Ga", 0.1699, 0.3333, 0.001], ["Ga", 0.3349, 0.6654, 0.9997], ["Ga", 0.3386, 0.1663, 0.9996], ["Ga", 0.5006, 0.4988, 0.0005], ["Ga", 0.6691, 0.8322, 0.9984], ["Ga", 0.5, 0.9964, 0.9981], ["Ga", 0.6684, 0.336, 0.0016], ["Ga", 0.8358, 0.6657, 0.002], ["Ga", 0.8402, 0.1687, 0.9993], ["N", 0.1704, 0.6664, 0.0145], ["N", 0.3366, 0.9994, 0.0131], ["N", 0.168, 0.1633, 0.012], ["N", 0.3358, 0.5005, 0.0137], ["N", 0.5045, 0.8326, 0.013], ["N", 0.501, 0.3338, 0.0152], ["N", 0.6672, 0.666, 0.0136], ["N", 0.8356, 0.9997, 0.0126], ["N", 0.6689, 0.1655, 0.0116], ["N", 0.8362, 0.5004, 0.0148], ["N", 0.006, 0.8335, 0.0133], ["N", 0.0025, 0.3298, 0.0156], ["Ga", 0.168, 0.6678, 0.0555], ["Ga", 0.3339, 0.9999, 0.0546], ["Ga", 0.1666, 0.1656, 0.0544], ["Ga", 0.3337, 0.5006, 0.0552], ["Ga", 0.5011, 0.8334, 0.0546], ["Ga", 0.4996, 0.3334, 0.0558], ["Ga", 0.6661, 0.6668, 0.0551], ["Ga", 0.8337, 0.9998, 0.0544], ["Ga", 0.6666, 0.1657, 0.0544], ["Ga", 0.8334, 0.5003, 0.056], ["Ga", 0.0019, 0.8342, 0.0548], ["Ga", 0.0, 0.3321, 0.0561], ["N", 0.0, 0.5, 0.0689], ["N", 0.1667, 0.8333, 0.0689], ["N", 0.0, 0.0, 0.0689], ["N", 0.1667, 0.3333, 0.0689], ["N", 0.3333, 0.6667, 0.0689], ["N", 0.3333, 0.1667, 0.0689], ["N", 0.5, 0.5, 0.0689], ["N", 0.6667, 0.8333, 0.0689], ["N", 0.5, 0.0, 0.0689], ["N", 0.6667, 0.3333, 0.0689], ["N", 0.8333, 0.6667, 0.0689], ["N", 0.8333, 0.1667, 0.0689], ["Ga", 0.0, 0.5, 0.1106], ["Ga", 0.1667, 0.8333, 0.1106], ["Ga", 0.0, 0.0, 0.1106], ["Ga", 0.1667, 0.3333, 0.1106], ["Ga", 0.3333, 0.6667, 0.1106], ["Ga", 0.3333, 0.1667, 0.1106], ["Ga", 0.5, 0.5, 0.1106], ["Ga", 0.6667, 0.8333, 0.1106], ["Ga", 0.5, 0.0, 0.1106], ["Ga", 0.6667, 0.3333, 0.1106], ["Ga", 0.8333, 0.6667, 0.1106], ["Ga", 0.8333, 0.1667, 0.1106], ["N", 0.1667, 0.6667, 0.1242], ["N", 0.3333, 1.0, 0.1242], ["N", 0.1667, 0.1667, 0.1242], ["N", 0.3333, 0.5, 0.1242], ["N", 0.5, 0.8333, 0.1242], ["N", 0.5, 0.3333, 0.1242], ["N", 0.6667, 0.6667, 0.1242], ["N", 0.8333, 1.0, 0.1242], ["N", 0.6667, 0.1667, 0.1242], ["N", 0.8333, 0.5, 0.1242], ["N", 0.0, 0.8333, 0.1242], ["N", 1.0, 0.3333, 0.1242], ["Ga", 0.1667, 0.6667, 0.1658], ["Ga", 0.3333, 1.0, 0.1658], ["Ga", 0.1667, 0.1667, 0.1658], ["Ga", 0.3333, 0.5, 0.1658], ["Ga", 0.5, 0.8333, 0.1658], ["Ga", 0.5, 0.3333, 0.1658], ["Ga", 0.6667, 0.6667, 0.1658], ["Ga", 0.8333, 1.0, 0.1658], ["Ga", 0.6667, 0.1667, 0.1658], ["Ga", 0.8333, 0.5, 0.1658], ["Ga", 0.0, 0.8333, 0.1658], ["Ga", 1.0, 0.3333, 0.1658], ["N", 0.0, 0.5, 0.1795], ["N", 0.1667, 0.8333, 0.1795], ["N", 0.0, 0.0, 0.1795], ["N", 0.1667, 0.3333, 0.1795], ["N", 0.3333, 0.6667, 0.1795], ["N", 0.3333, 0.1667, 0.1795], ["N", 0.5, 0.5, 0.1795], ["N", 0.6667, 0.8333, 0.1795], ["N", 0.5, 0.0, 0.1795], ["N", 0.6667, 0.3333, 0.1795], ["N", 0.8333, 0.6667, 0.1795], ["N", 0.8333, 0.1667, 0.1795], ["Ga", 0.0, 0.5, 0.2211], ["Ga", 0.1667, 0.8333, 0.2211], ["Ga", 0.0, 0.0, 0.2211], ["Ga", 0.1667, 0.3333, 0.2211], ["Ga", 0.3333, 0.6667, 0.2211], ["Ga", 0.3333, 0.1667, 0.2211], ["Ga", 0.5, 0.5, 0.2211], ["Ga", 0.6667, 0.8333, 0.2211], ["Ga", 0.5, 0.0, 0.2211], ["Ga", 0.6667, 0.3333, 0.2211], ["Ga", 0.8333, 0.6667, 0.2211], ["Ga", 0.8333, 0.1667, 0.2211], ["N", 0.1667, 0.6667, 0.2347], ["N", 0.3333, 1.0, 0.2347], ["N", 0.1667, 0.1667, 0.2347], ["N", 0.3333, 0.5, 0.2347], ["N", 0.5, 0.8333, 0.2347], ["N", 0.5, 0.3333, 0.2347], ["N", 0.6667, 0.6667, 0.2347], ["N", 0.8333, 1.0, 0.2347], ["N", 0.6667, 0.1667, 0.2347], ["N", 0.8333, 0.5, 0.2347], ["N", 0.0, 0.8333, 0.2347], ["N", 1.0, 0.3333, 0.2347], ["H", 0.3333, 1.0, 0.2564], ["H", 0.1667, 0.1667, 0.2564], ["H", 0.3333, 0.5, 0.2564], ["H", 0.5, 0.8333, 0.2564], ["H", 0.6667, 0.6667, 0.2564], ["H", 0.6667, 0.1667, 0.2564], ["H", 0.8333, 0.5, 0.2564], ["H", 0.0, 0.8333, 0.2564], ["H", 1.0, 0.3333, 0.2564], ["O", 0.4299, 0.2419, 0.8198], ["O", 0.822, 0.7752, 0.9149], ["O", 0.3168, 0.6157, 0.6928], ["Si", 0.3197, 0.9256, 0.7556], ["Si", 0.7924, 0.5484, 0.854], ["Si", 0.1543, 0.0994, 0.8774], ["O", 0.6591, 0.4988, 0.7364], ["O", 0.5245, 0.6799, 0.8275], ["Si", 0.5256, 0.4262, 0.7153], ["O", 0.7841, 0.6103, 0.6378], ["O", 0.1896, 0.7916, 0.8208], ["O", 0.4642, 0.0513, 0.8277], ["Si", 0.6766, 0.8529, 0.666], ["Si", 0.3699, 0.3513, 0.8068], ["O", 0.0588, 0.946, 0.8925], ["O", 0.4827, 0.9711, 0.7511], ["O", 0.7195, 0.3176, 0.6362], ["Si", 0.2903, 0.4661, 0.7049], ["O", 0.6682, 0.5721, 0.8431], ["O", 0.5272, 0.3565, 0.9165], ["O", 0.5313, 0.2122, 0.8719], ["O", 0.0512, 0.103, 0.8522], ["O", 0.9036, 0.6347, 0.709], ["O", 0.4283, 0.4929, 0.7229], ["Si", 0.9526, 0.4537, 0.8191], ["O", 0.9948, 0.168, 0.773], ["O", 0.991, 0.4678, 0.9655], ["Si", 0.211, 0.2286, 0.6637], ["Si", 0.8772, 0.0253, 0.8532], ["Si", 0.8686, 0.1453, 0.7953], ["O", 0.5169, 0.5277, 0.6369], ["O", 0.1846, 0.9018, 0.6358], ["O", 0.2533, 0.9557, 0.7279], ["Sr", 0.8684, 0.519, 0.9318], ["O", 0.1564, 0.3525, 0.9623], ["O", 0.8763, 0.1955, 0.9595], ["Si", 0.508, 0.3424, 0.9513], ["Si", 0.4573, 0.1273, 0.7986], ["Si", 0.1896, 0.6884, 0.798], ["O", 0.2196, 0.2414, 0.894], ["O", 0.6595, 0.3743, 0.9637], ["O", 0.7019, 0.254, 0.9159], ["Si", 0.6331, 0.1135, 0.7566], ["Sr", 0.3282, 0.5042, 0.9245], ["Si", 0.8676, 0.3346, 0.6475], ["O", 0.3111, 0.4145, 0.8303], ["O", 0.4617, 0.0109, 0.6381], ["O", 0.7563, 0.7443, 0.7983], ["O", 0.8349, 0.1012, 0.8764], ["O", 0.2345, 0.762, 0.765], ["O", 0.8398, 0.0346, 0.8202], ["O", 0.965, 0.9984, 0.6325], ["O", 0.2843, 0.2178, 0.6352], ["Sr", 0.9328, 0.1947, 0.7167], ["Sr", 0.693, 0.0395, 0.9235], ["O", 0.6987, 0.8288, 0.9586], ["O", 0.0402, 0.5453, 0.7916], ["Si", 0.8353, 0.8159, 0.9493], ["O", 0.3408, 0.8094, 0.9132], ["O", 0.0023, 0.466, 0.6341], ["O", 0.3141, 0.5933, 0.8663], ["O", 0.3023, 0.3803, 0.678], ["Sr", 0.6086, 0.2178, 0.6845], ["Sr", 0.0711, 0.3308, 0.872], ["O", 0.4808, 0.4701, 0.9609], ["Si", 0.9174, 0.0896, 0.6498], ["Sr", 0.1026, 0.6204, 0.7152], ["Si", 0.274, 0.1027, 0.7121], ["Si", 0.6499, 0.5759, 0.6574], ["O", 0.2636, 0.062, 0.8604], ["O", 0.2446, 0.2348, 0.7883], ["O", 0.3403, 0.6796, 0.9605], ["O", 0.9012, 0.6669, 0.7659], ["O", 0.742, 0.4534, 0.8825], ["O", 0.5162, 0.4813, 0.7955], ["Si", 0.3577, 0.5854, 0.8345], ["Sr", 0.1997, 0.7382, 0.8693], ["O", 0.1461, 0.4088, 0.7213], ["O", 0.8348, 0.6791, 0.9627], ["O", 0.5932, 0.2051, 0.7794], ["O", 0.0145, 0.9495, 0.7804], ["O", 0.2017, 0.8197, 0.9606], ["Si", 0.9042, 0.8203, 0.8848], ["O", 0.3202, 0.0304, 0.7805], ["O", 0.5971, 0.4527, 0.6829], ["O", 0.3574, 0.6784, 0.637], ["O", 0.6803, 0.8752, 0.6326], ["O", 0.9732, 0.9573, 0.9592], ["O", 0.9193, 0.6932, 0.8695], ["O", 0.4853, 0.9586, 0.9592], ["O", 0.7322, 0.0742, 0.7752], ["Si", 0.0144, 0.3462, 0.9505], ["O", 0.8232, 0.8631, 0.862], ["O", 0.8661, 0.3136, 0.6806], ["O", 0.6824, 0.7163, 0.6757], ["O", 0.8152, 0.0027, 0.6768], ["O", 0.0602, 0.2251, 0.6605], ["Si", 0.1106, 0.1144, 0.7699], ["O", 0.381, 0.1944, 0.9615], ["Si", 0.6222, 0.6237, 0.8148], ["Si", 0.8758, 0.7977, 0.7734], ["Si", 0.4173, 0.1368, 0.8489], ["O", 0.5379, 0.8471, 0.6786], ["O", 0.1716, 0.1256, 0.7387], ["Si", 0.8158, 0.6401, 0.7345], ["O", 0.0429, 0.396, 0.9179], ["O", 0.806, 0.7864, 0.7416], ["O", 0.7085, 0.1892, 0.7284], ["O", 0.0392, 0.498, 0.8479], ["O", 0.8214, 0.4791, 0.8266], ["O", 0.1682, 0.1111, 0.6883], ["O", 0.2918, 0.6273, 0.8079], ["Si", 0.6216, 0.3099, 0.8979], ["Si", 0.3387, 0.8199, 0.947], ["O", 0.355, 0.0656, 0.6818], ["Si", 0.3782, 0.7354, 0.6686], ["Si", 0.3162, 0.9502, 0.6569], ["O", 0.2838, 0.8079, 0.6747], ["O", 0.8975, 0.2904, 0.8097], ["O", 0.4309, 0.2528, 0.7185], ["O", 0.8501, 0.1774, 0.633]]}, "definitions": "The barrier for holes is the channel's valence edge less the insulator's, and that for electrons is the insulator's conduction edge less the channel's. By our own rule, the glass's valence edge passes over one filled level for every 20 anions, which in oxides usually puts it 0.2 to 0.7 eV under the highest, and with nitrogen can put it further. Its conduction edge passes over up to as many empty levels that are spread over fewer than ten atoms.", "run_times": ["r²SCAN and HSE06 on the channel's crystal (4 atoms): 11 s on 16 vCPUs (Intel Xeon).", "melt, quench and vibrations of the glass with PET-MAD, 6 runs (112 atoms): 2,653 to 2,902 s each on 4 vCPUs (AMD EPYC).", "r²SCAN relaxation of the glass in the DFT code, 6 runs (112 atoms): 242 to 534 s each on 16 vCPUs (AMD EPYC, Intel Xeon).", "levels of the glass in the DFT code, once with HSE06 and twice with dielectric-dependent PBE0, 6 runs (112 atoms): 227 to 497 s each on 16 vCPUs (AMD EPYC, Intel Xeon).", "melt and quench of the insulator on the channel with PET-MAD, 10 runs (289 atoms): 871 to 1,677 s each on 16 vCPUs (AMD EPYC, Intel Xeon).", "r²SCAN relaxation of the stack in the DFT code, 10 runs (379 atoms): 331 to 816 s each on 16 vCPUs (AMD EPYC, Intel Xeon)."]}